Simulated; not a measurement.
{"formula": "La2O2(CN2)", "space_group": "P6_3/mmc", "property": "band gap under pressure", "method": {"name": "r²SCAN, from cells of slightly less and more volume with the shape and atoms relaxed, at 0 K", "program": "dft", "known_error": "In our tests of r²SCAN on nine mostly stiff crystals without moments, the gap's dE/d ln V was on average 1.0 eV from the measured one and its dE/dP 7 meV per GPa, though a soft crystal's error per GPa can be many times that."}, "notes": ["The remaining notes are on the crystal's structure and ground state.", "The gap in r²SCAN is typically 20 to 30% too narrow, by our tests."], "values": {"gap_slope_with_pressure_meV_per_GPa": 42.3, "gap_slope_with_log_volume_eV": -4.45, "least_direct_gap_slope_with_log_volume_eV": -4.33, "hydrostatic_bulk_modulus_GPa": 105}, "structure": {"cell": {"a": 3.997, "c": 16.827}, "sites": [["La", "4f", "1/3", "2/3", 0.0913], ["C", "2b", 0, 0, 0.25], ["O", "4f", "1/3", "2/3", 0.5517], ["N", "4e", 0, 0, 0.177]], "relaxed_in": "r²SCAN", "starting_structure": "a guess, made by putting other elements into another crystal's structure, and relaxing or resizing it with learned potentials"}, "ground_state": {"method": "r²SCAN", "program": "dft", "energy_above_hull_meV_per_atom": 0, "band_gap_eV": 4.05, "magnetic_order": "none"}, "notes_on_the_results": {"notes": ["With 2% less and more volume (steps of 0.02 in ln V), and the shape and atoms relaxed, the pressure changes by +2.20 and −2.00 GPa, which is a bulk modulus of 105 GPa. Each 1% of volume changes a by 0.36% and c by 0.28%.", "The r²SCAN gap changes by +87 meV when squeezed and by −91 meV when stretched, so dE/d ln V is −4.45 eV and dE/dP is 42.3 meV per GPa.", "The least direct gap changes by +85 meV when squeezed and by −88 meV when stretched, so its dE/d ln V is −4.33 eV and its dE/dP is 41.2 meV per GPa."]}, "run_times": {"this_property": ["r²SCAN relaxation in a fixed cell, 5 runs (14 atoms, 300 k-points): from 7 s (1 step) to 16 s (5 steps) on 16 vCPUs (AMD EPYC), summing to 49 s.", "r²SCAN single point with band energies, 3 runs (14 atoms, 72 k-points): from 13 s to 14 s (both of those: bands at 29 k-points) on 4 vCPUs (AMD EPYC), summing to 40 s.", "Together these used 16 vCPU-minutes."]}}